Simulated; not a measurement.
{"formula": "Yb2MnS4", "space_group": "Fd-3m", "property": "band gap", "method": {"name": "HSE06, without phonons or spin–orbit coupling", "program": "dft", "known_error": "In our tests on 44 magnetic insulators of 3d metals, HSE06 missed the measured gap, mostly an edge of absorption, by 0.7 eV on average, and was usually too wide."}, "notes": ["The least direct gap is taken within one spin.", "HSE06 can hold up moments and open a false gap in a compound that is really a metal, as many with one d electron or a mixed valence are.", "HSE06 with spin–orbit coupling isn't set up here for magnets.", "Spin–orbit coupling, which is left out, splits a partly filled f shell, and may change this gap markedly.", "The remaining notes are on the crystal's structure and ground state.", "r²SCAN binds trivalent Yb too weakly, by about 0.6 eV for each Yb atom beyond its usual error, and divalent YbCl₂ by 0.4, in our tests against measurement. It also puts Yb's filled 4f levels too high, which narrows the gap of a compound of divalent Yb or closes it.", "r²SCAN can give a metal moments that are too large, or that the real one lacks, and can choose the wrong order."], "caution": "Some of these results are doubtful; see the notes after them.", "structure": {"origin_choice": 2, "cell": {"a": 10.935}, "sites": [["Yb", "16c", 0, 0, 0], ["Mn", "8b", 0.375, 0.375, 0.375], ["S", "32e", 0.2469, 0.2469, 0.2469]], "relaxed_in": "r²SCAN", "starting_structure": "a calculated one from the Materials Project"}, "values": {"band_gap_eV": 1.73, "gap_type": "indirect", "valence_top_at": "Γ", "conduction_bottom_at": "X", "least_direct_gap_eV": 1.81, "least_direct_gap_at": "Γ", "band_gap_with_spin_orbit_eV": null}, "ground_state": {"method": "r²SCAN", "program": "dft", "energy_above_hull_meV_per_atom": 54, "band_gap_eV": 0.0, "band_gap_with_spin_orbit_eV": 0.0, "magnetic_order": "ferrimagnetic"}, "notes_on_the_results": {"notes": ["Both edges belong to the majority spin.", "The moments change markedly in HSE06: one on Yb is 0.95 μB and has turned over, against 0.74 μB in r²SCAN.", "The structure was relaxed as a metal's, since r²SCAN leaves it no gap.", "The remaining notes are on the crystal's structure and ground state.", "In its magnetic order, a distortion strains the crystal by up to 0.3%, which is averaged out in the structure that is given.", "With an open 4f shell on Yb, the crystal may really have a gap: in our tests r²SCAN left none in NaYbS₂, to which HSE06 gave 2.2 eV."]}, "run_times": {"this_property": ["HSE06 single point with band energies (14 atoms, 48 k-points, bands at 5 k-points, spin-polarised): 28 min on 16 vCPUs (AMD EPYC).", "HSE06 single point with band energies (14 atoms, 48 k-points, bands at 5 k-points, spin-polarised): 12 min on 32 vCPUs (AMD EPYC).", "PBEsol+U single point, 2 runs (14 atoms, 2×2×2 k-mesh, spin-polarised): 25 to 26 s each on 4 vCPUs (AMD EPYC).", "PBEsol+U search for the lowest filling of the orbitals (14 atoms, 2×2×2 k-mesh, spin-polarised, light settings): 18 s on 4 vCPUs (AMD EPYC).", "Together these used 14 vCPU-hours."]}}